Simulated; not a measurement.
{"formula": "Co3U2O8", "space_group": "Pnnm", "property": "refractive index and optical absorption", "method": {"name": "r²SCAN+U by independent particles, moved to HSE06's gap, without excitons, local fields, phonons or spin–orbit coupling", "program": "dft", "known_error": "We have no test on magnets, and in our tests on 54 other crystals with direct gaps over 1.2 eV, it missed the refractive index measured below the gap by 3% on average."}, "notes": ["In a magnet one shift for all transitions is crude, and those within an ion's own shell, which colour many such crystals, are missing. With uranium, spin–orbit coupling could lower the edge by anything from almost nothing to about 1.2 eV, and no value from this spectrum is corrected for that. If p, d or f levels of uranium form a band edge, spin–orbit coupling mixes them, which can brighten a weak or forbidden transition, though not one that parity forbids. r²SCAN+U misplaces the f levels of uranium, so the transitions from or to them are unreliable.", "Spin–orbit coupling, which is left out, splits a partly filled f shell, and may change the gap and this spectrum markedly.", "The onsets share the error of HSE06's gap. We have no test on such magnets, and in our tests on four magnetic dioxides of actinides HSE06 missed the measured gap by 0.3 eV on average.", "The remaining notes are on the crystal's structure and ground state.", "The ground state's moments on uranium are the spins alone, without the orbital moments that spin–orbit coupling brings. The real moments on uranium, and their order, may be quite different, or they may vanish.", "In our tests on oxides, the gap in r²SCAN with a U missed measured ones by 0.5 eV on average, and was about as often too wide as too narrow.", "With spin–orbit coupling a gap in r²SCAN+U is usually too narrow, so it needn't be nearer the real one than the gap without.", "r²SCAN+U can choose the wrong magnetic order, or give one to a crystal that really has none."], "caution": "The crystal's structure or ground state is in some doubt; see the notes after the results.", "structure": {"cell": {"a": 5.123, "b": 10.349, "c": 6.121}, "sites": [["Co", "2a", 0, 0, 0], ["Co", "4f", 0, 0.5, 0.2388], ["U", "4g", 0.4571, 0.2676, 0], ["O", "4g", 0.1989, 0.4111, 0], ["O", "4g", 0.3195, 0.9017, 0], ["O", "8h", 0.2036, 0.1493, 0.2318]], "relaxed_in": "r²SCAN+U (U = 2.3 eV on Co and 1 eV on uranium)", "starting_structure": "a measured one from the Crystallography Open Database"}, "values": {"refractive_index_at_long_wavelengths": 2.14, "electronic_permittivity": 4.58, "refractive_index_at_589_nm": 2.2, "refractive_index_at_589_nm_by_polarisation": {"along a": 2.21, "along b": 2.25, "along c": 2.13}, "birefringence_at_long_wavelengths": 0.108, "birefringence_at_589_nm": 0.116, "abbe_number": 25, "onset_of_direct_absorption_at_1_per_μm_eV": 4.07, "onset_above_band_gap_eV": 0.38, "onset_of_direct_absorption_at_10_per_μm_eV": 4.36, "direct_absorption_at_589_nm_per_μm": 0, "efficiency_of_an_ideal_solar_cell_0.5_μm_thick_by_direct_absorption_percent": 0.1}, "ground_state": {"method": "r²SCAN+U", "program": "dft", "energy_above_hull_meV_per_atom": 19, "magnetic_order": "antiferromagnetic"}, "notes_on_the_results": {"notes": ["Every transition is moved up by 1.37 eV, which makes the least direct gap 3.70 eV, as in HSE06. That is also its band gap, to within 0.02 eV.", "The transition across r²SCAN+U's least direct gap is forbidden or nearly so: its Kane energy 2|p|²/m is under 0.01 eV. The first transition at that point whose mean Kane energy is 1 eV or more lies 2.42 eV higher.", "Direct absorption that is under 1 per μm, but can still matter in a thick piece, begins at the least direct gap of 3.70 eV.", "The polarisations' onsets lie close together: their spread, from where one reaches 1 per μm to where all do, is 0.03 eV.", "Up to 11 eV, the mean ε₂, smoothed by 0.1 eV, has peaks of 4.5 at 7.8 eV and 4.2 at 10.4 eV.", "The remaining notes are on the crystal's structure and ground state.", "The ground state's band edges weren't searched for again with spin–orbit coupling, so its gap with that may be too wide."]}, "run_times": {"this_property": ["HSE06 single point with band energies, 2 runs (52 atoms, 12 k-points, bands at 5 k-points, spin-polarised): 26 to 40 min each on 32 vCPUs (AMD EPYC).", "PBEsol+U single point, 2 runs (52 atoms, 4 k-points, spin-polarised): 2.0 to 2.5 min each on 4 vCPUs (AMD EPYC).", "PBEsol+U search for the lowest filling of the orbitals (52 atoms, 4 k-points, spin-polarised, light settings): 5.9 min on 16 vCPUs (AMD EPYC).", "r²SCAN+U single point with independent-particle optics, 2 runs (52 atoms, 72 k-points, spin-polarised): 8.0 min (1 k-point for the optics, 227 empty bands) and 1.7 h (300 empty bands, k·p interpolation between the k-points) on 16 vCPUs (AMD EPYC).", "Together these used 66 vCPU-hours."]}}